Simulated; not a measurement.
{"formula": "HgBeS2", "space_group": "Pmn2_1", "property": "Bader charges", "method": {"name": "r²SCAN, with Bader's analysis of the density", "program": "our DFT code", "known_error": "In our tests on over 100 crystals, our DFT code's and VASP's mean charges of an element differed by 0.01 e in the median, and by about 0.3 e at most, in perchlorates, where our DFT code's match a calculation with all the electrons."}, "notes": ["Sites are numbered by element in the order of the structure's list, and are given only where an element's atoms differ by 0.05 e or more.", "A Bader charge is not an oxidation state: in a salt it's usually smaller, and in an alloy it also counts how the atoms share the space.", "Our own script averages the atoms' charges, and gives any maximum of the density on a bond between two like atoms of a non-metal or metalloid to those atoms.", "The values leave out spin–orbit coupling.", "The remaining notes are on the crystal's structure and ground state.", "The gap in r²SCAN is typically 20 to 30% too narrow, by our tests."], "structure": {"cell": {"a": 3.707, "b": 7.731, "c": 5.376}, "sites": [["Hg", "2a", 0, 0.1528, 0], ["Be", "2a", 0, 0.6089, 0.0094], ["S", "2a", 0, 0.4153, 0.7267], ["S", "2a", 0, 0.8467, 0.8293]], "relaxed_in": "r²SCAN", "starting_structure": "a calculated one from the Alexandria database"}, "values": {"mean_charges_e": {"Hg": 0.6, "Be": 1.68, "S": -1.14}, "charges_of_unlike_sites_e": {"S1": -1.35, "S2": -0.93}, "mean_basin_volumes_Å3": {"Hg": 22.8, "Be": 2.1, "S": 26.1}}, "ground_state": {"method": "r²SCAN", "program": "our DFT code", "energy_above_hull_meV_per_atom": 84, "magnetic_order": "none"}, "run_times": {"this_property": ["Our DFT code, r²SCAN single point with Bader charges (8 atoms, 240 k-points): 17 s on 4 vCPUs (AMD EPYC)."]}}